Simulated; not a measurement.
{"formula": "AgNiRuF6", "space_group": "P-31c", "property": "electronic permittivity and Born charges", "method": {"name": "HSE06 perturbation theory, with the ions held, on the structure from r²SCAN+U (U = 2.4 eV on Ni), in its magnetic order", "program": "dft", "known_error": "In our tests of HSE06 on 15 magnetic insulators, beside four in which it gave no value or didn't finish, the electronic permittivity was typically 6% from the measured one, and no crystal's mean error was much over 10%, except in two compounds of Eu, whose values were 20 and 51% too high, but no tested crystal had a moment on a 4d or 5d metal."}, "notes": ["The indices and the reflectance, at normal incidence, hold well below the gap and above the vibrations, and the polarisability is by Clausius and Mossotti's relation. A single permittivity is a mean over directions, and the single index and the reflectance follow from the mean electronic permittivity. The principal indices are listed lowest first, and the birefringence is their spread.", "Tensors have x along a and y in the plane of a and b, and a Born tensor is that of the atom at its site's listed position, with a row for each direction of the field.", "The structure's stability wasn't tested in HSE06.", "The remaining notes are on the crystal's structure and ground state.", "r²SCAN+U can choose the wrong magnetic order, or give one to a crystal that really has none."], "caution": "Some of these results are doubtful; see the notes after them.", "values": {"electronic_permittivity": 2.57, "refractive_index": 1.6, "principal_refractive_indices": [1.548, 1.629, 1.629], "birefringence": 0.081, "reflectance_below_the_gap": 0.054, "electronic_polarisability_Å3_per_formula_unit": 10.4, "electronic_permittivity_tensor": [[2.65, 0, 0], [0, 2.65, 0], [0, 0, 2.4]], "born_charges_e": [{"site": "Ag", "mean": 1.42, "tensor": [[1.3, -0.06, 0], [0.06, 1.3, 0], [0, 0, 1.66]]}, {"site": "Ni", "mean": 2.13, "tensor": [[2.47, 0, 0], [0, 2.47, 0], [0, 0, 1.43]]}, {"site": "Ru", "mean": 2.93, "tensor": [[3.23, 0, 0], [0, 3.23, 0], [0, 0, 2.32]]}, {"site": "F", "mean": -1.08, "tensor": [[-1.18, -0.4, 0.01], [-0.41, -1.16, -0.46], [0, -0.47, -0.9]]}]}, "structure": {"cell": {"a": 5.315, "c": 10.381}, "sites": [["Ag", "2b", 0, 0, 0], ["Ni", "2c", "1/3", "2/3", 0.25], ["Ru", "2d", "2/3", "1/3", 0.25], ["F", "12i", 0.0012, 0.3558, 0.6485]], "relaxed_in": "r²SCAN+U (U = 2.4 eV on Ni)", "starting_structure": "a calculated one from the Alexandria database"}, "ground_state": {"method": "r²SCAN+U", "program": "dft", "energy_above_hull_meV_per_atom": 56, "magnetic_order": "ferromagnetic", "kind_of_order_is_decided_in_this_method": false}, "notes_on_the_results": {"notes": ["Where the gap without exact exchange is narrow or closed, as it is here, HSE06's electronic permittivity can be far off.", "The remaining notes are on the crystal's structure and ground state.", "The magnetic order is undecided, since the lowest states are too close to rank with confidence.", "The gap depends on the order: in r²SCAN+U and on the same k-points, another state, with opposed spins and no net moment, has a gap that is 0.06 eV wider.", "The crystal has moments on Ru, which has no U, and in our tests on such compounds the gap in r²SCAN+U was typically a third of HSE06's.", "The ground state leaves out spin–orbit coupling, which is strong on Ru, and can change or remove the moments, and with them the order and any gap."]}, "run_times": {"this_property": ["HSE06 single point (18 atoms, 48 k-points, spin-polarised): 49 s on 16 vCPUs (Intel Xeon).", "HSE06 DFPT permittivity and Born charges with their ground state (18 atoms, 48 k-points, further k-points of its own for the field's response, spin-polarised): 11 min on 32 vCPUs (Intel Xeon).", "Together these used 5.9 vCPU-hours."]}}